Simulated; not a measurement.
{"formula": "MgTe2O5", "space_group": "Pbcn", "property": "dielectric response", "method": {"name": "r²SCAN perturbation theory, at 0 K", "program": "dft", "known_error": "In our tests against measurements, in r²SCAN, electronic permittivities of main-group and closed-shell compounds were typically 4% too high (65 crystals), and static ones under 20 were 4% off (85, mostly measured at room temperature)."}, "notes": ["The indices and the reflectance, at normal incidence, hold well below the gap and above the vibrations, and the polarisability is by Clausius and Mossotti's relation. A single permittivity is a mean over directions, and the single index and the reflectance follow from the mean electronic permittivity. The principal indices are listed lowest first, and the birefringence is their spread.", "Tensors have x along a and y in the plane of a and b, and a Born tensor is that of the atom at its site's listed position, with a row for each direction of the field. An element's sites are numbered in the structure's order.", "The listed frequencies are harmonic, at Γ and transverse, with each degenerate set given once. Stability away from Γ wasn't calculated.", "The values leave out spin–orbit coupling.", "The remaining notes are on the crystal's structure and ground state.", "The gap in r²SCAN is typically 20 to 30% too narrow, by our tests."], "structure": {"cell": {"a": 7.291, "b": 10.697, "c": 5.988}, "sites": [["Mg", "4c", 0, 0.0574, 0.25], ["Te", "8d", 0.1347, 0.3455, 0.009], ["O", "4c", 0, 0.4372, 0.25], ["O", "8d", 0.1485, 0.066, 0.5504], ["O", "8d", 0.1897, 0.2051, 0.1832]], "relaxed_in": "r²SCAN", "starting_structure": "a measured one from the Crystallography Open Database"}, "values": {"static_permittivity": 14.6, "electronic_permittivity": 4.15, "ionic_permittivity": 10.5, "refractive_index": 2.04, "principal_refractive_indices": [1.992, 1.993, 2.123], "birefringence": 0.131, "reflectance_below_the_gap": 0.117, "electronic_polarisability_Å3_per_formula_unit": 14.3, "static_permittivity_tensor": [[21.1, 0, 0], [0, 8.33, 0], [0, 0, 14.4]], "electronic_permittivity_tensor": [[3.97, 0, 0], [0, 3.97, 0], [0, 0, 4.51]], "born_charges_e": [{"site": "Mg", "mean": 2.37, "tensor": [[2.47, 0, 0.04], [0, 2.62, 0], [0.16, 0, 2.01]]}, {"site": "Te", "mean": 3.96, "tensor": [[3.7, -0.96, -1.42], [-0.6, 3.6, 0.61], [-1.35, 0.06, 4.58]]}, {"site": "O1", "mean": -2.58, "tensor": [[-2.08, 0, 2.09], [0, -2.21, 0], [0.99, 0, -3.45]]}, {"site": "O2", "mean": -1.76, "tensor": [[-2.16, -0.51, 0.06], [-0.87, -1.74, 0.37], [-0.39, 0.1, -1.36]]}, {"site": "O3", "mean": -2.1, "tensor": [[-1.73, 0.49, -0.65], [0.62, -2.07, 1.25], [-0.81, 1.03, -2.5]]}], "infrared_active_frequencies_cm-1": [57, 61, 92, 95, 121, 133, 158, 159, 175, 183, 188, 205, 245, 255, 298, 304, 307, 312, 326, 344, 366, 380, 404, 418, 431, 442, 510, 575, 670, 686, 699, 739, 761, 777], "permittivity_that_each_adds": [0.0, 2.41, 1.48, 0.01, 0.04, 0.01, 0.11, 1.5, 0.02, 0.16, 0.0, 0.07, 0.2, 0.11, 0.09, 0.03, 0.16, 0.45, 0.15, 0.83, 0.07, 0.29, 0.87, 0.12, 0.2, 0.1, 0.2, 0.22, 0.11, 0.29, 0.07, 0.03, 0.08, 0.0], "other_optical_frequencies_cm-1": [41, 71, 83, 99, 110, 116, 116, 119, 121, 127, 134, 136, 138, 144, 158, 160, 165, 187, 200, 218, 221, 224, 237, 248, 251, 252, 259, 267, 287, 291, 311, 314, 329, 331, 345, 360, 367, 368, 380, 401, 411, 413, 417, 423, 430, 444, 485, 519, 576, 677, 677, 682, 711, 764, 780, 786, 788, 805, 816], "highest_polar_longitudinal_frequency_cm-1": 805}, "measured": ["Measured: static permittivity 10.5 (ceramic, at 5.3 GHz)."], "ground_state": {"method": "r²SCAN", "program": "dft", "energy_above_hull_meV_per_atom": 10, "magnetic_order": "none"}, "notes_on_the_results": {"notes": ["Of the 10.5 that the ions add to the mean permittivity, 2.41 comes from the vibration at 61 cm⁻¹ (kinetic energy 87% Te and 13% O), 1.50 from that at 159 cm⁻¹ (62% O and 37% Te) and 1.48 from that at 92 cm⁻¹ (69% Te and 22% O). The polar vibrations' mean frequency, weighted by what each adds and taken over inverse squares, is 106 cm⁻¹.", "The lowest optical vibration's kinetic energy is 79% Te and 19% O, and the highest one's 92% O.", "The structure's symmetry forbids piezoelectricity."]}, "run_times": {"this_property": ["r²SCAN DFPT Γ-point phonons, permittivity and Born charges with their ground state (32 atoms, 36 k-points, further k-points of its own for the field's response): 3.0 min on 16 vCPUs (Intel Xeon)."]}}